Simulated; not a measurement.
{"formula": "WSi2", "space_group": "I4/mmm", "property": "relaxed structure and ground state", "method": {"name": "r²SCAN", "program": "dft", "spin_orbit_shift_from": {"band gap": "r²SCAN+SOC", "formation energy": "r²SCAN+SOC"}, "in_general": "The crystal is relaxed with density functional theory in a plane-wave PAW code, using r²SCAN, a meta-GGA functional, with spin. DFT starts from a learned potential's guess (PET-MAD or PET-OMat) where that lies near the starting structure, and from the starting structure too where the guess goes far. A few collinear magnetic orders are tried wherever a moment survives, and the relaxation keeps the starting symmetry unless such an order lowers it. All this is at 0 K, for perfectly ordered crystals, without zero-point energy, spin–orbit coupling, a Hubbard U or long-range dispersion forces."}, "structure": {"cell": {"a": 3.212, "c": 7.803}, "sites": [["W", "2a", 0, 0, 0], ["Si", "4e", 0, 0, 0.3349]], "relaxed_in": "r²SCAN", "starting_structure": "a measured one from the Crystallography Open Database", "before_relaxation": {"space_group": "I4/mmm", "cell": {"a": 3.214, "c": 7.83}, "sites": [["W", "2a", 0, 0, 0], ["Si", "4e", 0, 0, 0.3347]]}}, "values": {"volume_Å3_per_atom": 13.42, "density_g_per_cm3": 9.9, "formation_energy_eV_per_atom": -0.312, "cohesive_energy_eV_per_atom": 6.08, "band_gap_eV": 0.0, "formation_energy_with_spin_orbit_eV_per_atom": -0.288, "band_gap_with_spin_orbit_eV": 0.0, "magnetic_order": "none"}, "measured": ["Measured at an unlisted temperature: a = 3.214 Å and c = 7.830 Å (Materials Research Society Symposia Proceedings 646 N4.3.1, 2001; COD 1532195). The relaxed volume is 0.5% smaller. In the measured cell, the relaxed fractional coordinates put every atom within 0.01 Å of its measured place."], "notes_on_the_results": {"notes": ["Relaxed WSi₂: space group I4/mmm, 3 atoms in the primitive cell, 13.42 Å³ per atom, 9.90 g/cm³", "Neighbours: W has 10 Si at 2.61 Å and 4 W at 3.21 Å. Si has 5 Si (1 at 2.58 and 4 at 2.63 Å) and 5 W at 2.61 Å.", "Formation energy: −0.312 eV per atom, from bcc W (space group Im-3m) and Si (space group Fd-3m).", "Cohesive energy: 6.08 eV per atom, from free atoms. The elements' own are W 7.97, Si 4.67. The calculated values leave out spin–orbit coupling.", "Magnetism: no moments. No lower state came from starting with parallel spins.", "Band gap (r²SCAN): none, so it is a metal. Its electrons could fill whole bands, but these overlap the next by at least 1.33 eV. The density of states at the Fermi level, averaged over about 0.1 eV, is 0.06 per eV per atom.", "In r²SCAN it is a metal with spin–orbit coupling and without it. The coupling hardly changes the density of states at the Fermi level.", "In r²SCAN the coupling raises the formation energy by 0.024 eV per atom, to −0.288."]}, "run_times": {"this_calculation": ["r²SCAN single point, 4 runs (3 atoms): from 1 s (864 k-points, light settings) to 8 s (864 k-points, spin-polarised, light settings) on 4 vCPUs (Intel Xeon), summing to 16 s.", "r²SCAN relaxation (3 atoms, 972 k-points, 6 steps): 37 s on 4 vCPUs (Intel Xeon).", "r²SCAN relaxation (3 atoms, 5,400 k-points, 4 steps): 17 s on 16 vCPUs (Intel Xeon).", "r²SCAN single point with band energies (3 atoms, 1,125 k-points, bands at 399 k-points): 4 s on 4 vCPUs (Intel Xeon).", "r²SCAN single point with density of states (3 atoms, 4,000 k-points): 6 s on 4 vCPUs (Intel Xeon).", "r²SCAN+SOC single point with density of states (3 atoms, 4,000 k-points): 12 s on 16 vCPUs (Intel Xeon).", "Together these used 12 vCPU-minutes."]}}